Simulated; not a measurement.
{"formula": "BaPd2F6", "space_group": "I4/mmm", "property": "band gap and magnetic moments under pressure", "method": {"name": "r²SCAN, from cells of slightly less and more volume with the shape and atoms relaxed, at 0 K", "program": "dft", "known_error": "In our tests of r²SCAN on nine mostly stiff crystals without moments, the gap's dE/d ln V was on average 1.0 eV from the measured one and its dE/dP 7 meV per GPa, though a soft crystal's error per GPa can be many times that, and those tests say nothing of a magnet's slopes."}, "notes": ["The remaining notes are on the crystal's structure and ground state.", "r²SCAN can choose the wrong magnetic order, or give one to a crystal that really has none."], "caution": "Some of these results are doubtful; see the notes after them.", "values": {"gap_slope_with_pressure_meV_per_GPa": -9.4, "gap_slope_with_log_volume_eV": 0.71, "least_direct_gap_slope_with_log_volume_eV": 0.7, "log_moment_slope_with_log_volume": 0.41, "hydrostatic_bulk_modulus_GPa": 75.7}, "structure": {"cell": {"a": 4.531, "c": 13.973}, "sites": [["Ba", "2a", 0, 0, 0], ["Pd", "4d", 0, 0.5, 0.25], ["F", "4e", 0, 0, 0.2457], ["F", "8g", 0, 0.5, 0.1035]], "relaxed_in": "r²SCAN", "starting_structure": "a calculated one from the Alexandria database"}, "ground_state": {"method": "r²SCAN", "program": "dft", "energy_above_hull_meV_per_atom": 72, "band_gap_eV": 0.77, "magnetic_order": "antiferromagnetic"}, "notes_on_the_results": {"notes": ["With 2% less and more volume (steps of 0.02 in ln V), and the shape and atoms relaxed, in the same magnetic order, the pressure changes by +1.59 and −1.44 GPa, which is a bulk modulus of 75.7 GPa. Each 1% of volume changes a by 0.33% and c by 0.35%.", "The r²SCAN gap changes by −15 meV when squeezed and by +13 meV when stretched, so dE/d ln V is 0.71 eV and dE/dP is −9.4 meV per GPa.", "The gap stays direct, so the least direct gap has nearly the same slope.", "The integral of the spin density's size, which is 0.36 μB per atom, changes by −0.85% when squeezed and by +0.80% when stretched, so d ln m/d ln V is 0.41.", "A slope of under 1 eV in the volume is within the method's error, so even its sign is unsure.", "The remaining notes are on the crystal's structure and ground state.", "Without a U, the gap in r²SCAN of a compound with moments on an open d shell can be several times too narrow."]}, "run_times": {"this_property": ["r²SCAN relaxation in a fixed cell, 6 runs (18 atoms, 144 k-points, spin-polarised): from 12 s (3 steps) to 41 s (1 step) on 16 vCPUs, summing to 2.5 min.", "r²SCAN single point with band energies, 3 runs (18 atoms, 144 k-points, spin-polarised): from 11 s (bands at 39 k-points) to 54 s (bands at 38 k-points) on 16 vCPUs, summing to 87 s.", "Together these used 63 vCPU-minutes."]}}